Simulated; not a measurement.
{"formula": "TiTaGaC", "space_group": "P-6m2", "property": "relaxed structure and formation energy", "method": {"name": "r²SCAN", "program": "dft", "known_error": "On alloys and other crystals with few anions or none in our tests, it missed measured formation enthalpies by 0.05 eV per atom and volumes by 1.5% on average. Its competing phases and elements may have used any of our builds. Put on one zero, their energies agreed within 0.13 meV per atom in nine of ten, but about one magnetic run in fifty ended in another state."}, "notes": ["A learned potential took the relaxation's first steps, and DFT finished it. No distortion of lower symmetry was looked for, except any that an order of spins or orbitals brings, so the crystal may be unstable against one.", "The values with spin–orbit coupling rest on a further run, with no atom moved. All the others leave it out.", "The hull is built from a list of measured and predicted phases of these elements, in the same method. Most of those were relaxed by a learned potential and then loosely by DFT, which in a few left the potential's cell as it was.", "In our tests the cohesive energies of 22 transition metals missed by 0.4 eV per atom on average, and a compound carries its elements' errors in proportion.", "The states at the Fermi level are averaged over about 0.1 eV.", "A label such as Ga1 counts that element's sites, in the structure's order.", "The formation energy is relative to ω-Ti (lower in r²SCAN than its usual form), bcc Ta, α-Ga and graphite."], "structure": {"cell": {"a": 3.074, "c": 13.503}, "sites": [["Ti", "2g", 0, 0, 0.3396], ["Ta", "2h", "1/3", "2/3", 0.1618], ["Ga", "1a", 0, 0, 0], ["Ga", "1d", "1/3", "2/3", 0.5], ["C", "2i", "2/3", "1/3", 0.2559]], "relaxed_in": "r²SCAN", "before_relaxation": {"source": "a calculated one from the Open Quantum Materials Database", "space_group": "P-6m2", "cell": {"a": 3.09, "c": 13.592}, "sites": [["Ti", "2g", 0, 0, 0.3385], ["Ta", "2h", "1/3", "2/3", 0.1613], ["Ga", "1a", 0, 0, 0], ["Ga", "1d", "1/3", "2/3", 0.5], ["C", "2i", "2/3", "1/3", 0.2542]]}}, "values": {"formation_energy_eV_per_atom": -0.763, "energy_above_hull_meV_per_atom": 0, "cohesive_energy_eV_per_atom": 6.54, "band_gap_eV": 0.0, "states_at_fermi_level_per_eV_per_atom": 0.29, "unenhanced_sommerfeld_coefficient_mJ_per_K2_per_mol_of_atoms": 0.69, "density_g_per_cm3": 9.33, "volume_Å3_per_atom": 13.81, "magnetic_order": "none", "formation_energy_with_spin_orbit_eV_per_atom": -0.764, "band_gap_with_spin_orbit_eV": 0.0, "states_at_fermi_level_with_spin_orbit_per_eV_per_atom": 0.3, "dimensions_of_bonding": 3, "is_polar": false, "nearest_neighbours_Å": {"Ti–C": 2.1, "Ta–C": 2.18, "Ti–Ga": 2.8, "Ta–Ga": 2.81}, "neighbours": {"Ti": "3 C at 2.10 Å, 3 Ga at 2.80 Å, 3 Ta at 2.99 Å and 6 Ti at 3.07 Å", "Ta": "3 C at 2.18 Å, 3 Ga at 2.81 Å, 3 Ti at 2.99 Å and 6 Ta at 3.07 Å", "Ga1": "6 Ta at 2.81 Å and 6 Ga at 3.07 Å [anticuboctahedron]", "Ga2": "6 Ti at 2.80 Å and 6 Ga at 3.07 Å [anticuboctahedron]", "C": "3 Ti at 2.10 Å and 3 Ta at 2.18 Å [CTi₃Ta₃ octahedron]"}, "lowest_mixture_of_other_formulas": [{"formula": "Ti4Ta2Ga3C3", "space_group": "C2/c", "share_of_atoms": 0.5, "formation_energy_eV_per_atom": -0.799, "structure_is_from": "OQMD"}, {"formula": "Ti2Ta4Ga3C3", "space_group": "C2/c", "share_of_atoms": 0.5, "formation_energy_eV_per_atom": -0.711, "structure_is_from": "OQMD"}], "energy_above_that_mixture_meV_per_atom": -8}, "notes_on_the_results": {"notes": ["Through its 3 C, Ti shares edges with 3 Ta, and corners with 6 Ti (Ti–C–Ti 94°) and 3 Ta. Through its 3 C, Ta shares edges with 3 Ti, and corners with 3 Ti and 6 Ta (Ta–C–Ta 90°). That count leaves out Ga.", "Another structure of this formula, one from OQMD in space group P6_3mc, lies 1 meV per atom below the crystal, which counts as a tie, and has nearly the same volume.", "No lower state came from starting with parallel spins.", "Its electrons could fill whole bands, but these overlap the next by at least 1.37 eV."]}, "run_times": {"relaxation_and_ground_state": ["The learned potential PET-MAD, first guess at the structure, which DFT may not use (8 atoms): 11 s on 4 vCPUs (AMD EPYC).", "r²SCAN single point, 5 runs (8 atoms): from 8 s (432 k-points, light settings) to 18 s (1,024 k-points) on 4 vCPUs (AMD EPYC), summing to 66 s.", "r²SCAN relaxation (8 atoms, 432 k-points, 5 steps): 16 s on 4 vCPUs (AMD EPYC).", "r²SCAN single point with band energies (8 atoms, 507 k-points, bands at 164 k-points): 16 s on 4 vCPUs (AMD EPYC).", "r²SCAN single point with density of states (8 atoms, 300 k-points, 2,400-point k-mesh for the density of states): 14 s on 4 vCPUs (AMD EPYC).", "r²SCAN+SOC single point with density of states (8 atoms, 300 k-points, 2,400-point k-mesh for the density of states): 23 s on 16 vCPUs (AMD EPYC).", "Together these used 14 vCPU-minutes."]}}